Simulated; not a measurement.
{"formula": "YAu3Zn2", "space_group": "P6_3/mmc", "property": "Mössbauer parameters", "of": {"nucleus": "197Au"}, "method": {"name": "r²SCAN", "program": "dft", "known_error": "Those of linear gold(I) were 11 to 38% too small, and those of square-planar gold(III) up to 1.9 mm/s off, most of all where the measured one is near zero."}, "notes": ["Spin–orbit coupling is left out, which can move the gradients at and beside Au. In our tests it moved some heavy elements' by next to nothing, and Bi's in Bi₂Se₃ by over half.", "The line was fitted to shifts from −1.47 to +2.45 mm/s, so one outside that range may be further off."], "caution": "Some of these results are doubtful; see the notes after them.", "structure": {"cell": {"a": 4.465, "c": 12.87}, "sites": [["Y", "2b", 0, 0, 0.25], ["Au", "2a", 0, 0, 0], ["Au", "4f", "1/3", "2/3", 0.1303], ["Zn", "4f", "1/3", "2/3", 0.5806]], "relaxed_in": "r²SCAN", "starting_structure": "a calculated one from the Alexandria database"}, "values": {"sites": {"Au1": {"isomer_shift_mm_per_s": null, "quadrupole_splitting_mm_per_s": 0.38, "Vzz_1e21_V_per_m2": 3.59, "asymmetry": 0, "Vzz_axis": "along c"}, "Au2": {"isomer_shift_mm_per_s": null, "quadrupole_splitting_mm_per_s": 0.4, "Vzz_1e21_V_per_m2": 3.79, "asymmetry": 0, "Vzz_axis": "along c (towards a neighbouring Zn)"}}}, "ground_state": {"method": "r²SCAN", "program": "dft", "energy_above_hull_meV_per_atom": 10, "magnetic_order": "none"}, "notes_on_the_results": {"notes": ["The parameters are for atoms at rest. Velocities are for the γ ray of 77.3 keV. The splitting has the sign of eQVzz, for the ground level's tabulated quadrupole moment Q of +547 mb (Stone, IAEA, INDC(NDS)-0833, 2021). A site's number counts its element's sites in the structure's order.", "At Au1 the isomer shift comes out as +1.86 mm/s.", "At Au2 the isomer shift comes out as +4.82 mm/s.", "At Au2, a coarser mesh of k-points changes the quadrupole splitting by 0.02 mm/s.", "By Löwdin's projections in the DFT code, Au1's d orbitals hold 9.76 electrons, and dxy + dx²−y² − (dxz + dyz)/2 − dz² is +0.02, with z along the axis of Vzz; Au2's d orbitals hold 9.69 electrons, and dxy + dx²−y² − (dxz + dyz)/2 − dz² is −0.01, with z along the axis of Vzz. These counts move charge from anions to cations, so they compare only between sites with like neighbours, and to about 0.03 electron. A positive imbalance makes Vzz more positive, but uneven p orbitals, which aren't counted, often outweigh it.", "The isomer shift is against a source in Pt, from the density at the nucleus by a straight line that is fitted to the measured shifts of 12 sites. It misses those by nearly a fifth of their range, so the shift isn't given as a value."]}, "run_times": {"this_property": ["r²SCAN single point with electric field gradients (12 atoms, 980 k-points): 2.1 min on 4 vCPUs (Intel Xeon).", "r²SCAN single point with electric field gradients on a coarser k-mesh as a check (12 atoms, 484 k-points): 29 s on 4 vCPUs (Intel Xeon).", "r²SCAN single point (12 atoms, 484 k-points): 32 s on 4 vCPUs (AMD EPYC).", "Together these used 12 vCPU-minutes."]}}